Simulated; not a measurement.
{"formula": "CoPdGe4", "space_group": "R-3m", "property": "electric field gradients and quadrupole couplings", "method": {"name": "r²SCAN", "program": "our DFT code", "known_error": "In our tests on 74 crystals, 83 quadrupole couplings of various elements lay typically 10% from the measured ones, and within 25% four times in five, though small ones can be far off."}, "notes": ["The gradients are for atoms at rest. Vzz is the tensor's principal value of largest size. A coupling is the size of eQVzz/h, for the isotope's tabulated quadrupole moment Q (Stone, IAEA, INDC(NDS)-0833, 2021). A site's number counts its element's sites in the structure's order.", "The gradient at Pd is what is left of large parts that cancel. In our repeats of gradients over 0.3 × 10²¹ V/m² that passed our other checks, our DFT code's and VASP's sizes differed by over a quarter at 3 of 36 sites of Pd and 12 of 55 of Pt.", "The remaining notes are on the crystal's structure and ground state.", "r²SCAN puts the magnetic metals Cr, Fe and Co too low in energy beside many of their compounds, so one that has been made can seem unstable, most of all where that element is among its competing phases."], "caution": "Some of these results are doubtful; see the notes after them.", "structure": {"cell": {"a": 3.976, "c": 21.409}, "sites": [["Co", "3a", 0, 0, 0], ["Pd", "3b", 0, 0, 0.5], ["Ge", "6c", 0, 0, 0.1122], ["Ge", "6c", 0, 0, 0.3731]], "relaxed_in": "r²SCAN", "starting_structure": "a guess, made by putting other elements into a known structure and scaling its cell"}, "values": {"sites": {"Co": {"Vzz_1e21_V_per_m2": 0.19, "asymmetry": 0.0, "Vzz_axis": "along c (towards a neighbouring Ge)", "isotope": "59Co", "quadrupole_coupling_size_MHz": 1.96, "highest_NQR_line_MHz": 0.419}, "Pd": {"Vzz_1e21_V_per_m2": -0.58, "asymmetry": 0.0, "isotope": "105Pd", "quadrupole_coupling_size_MHz": 9.23, "highest_NQR_line_MHz": 2.77}, "Ge1": {"Vzz_1e21_V_per_m2": -6.84, "asymmetry": 0.0, "isotope": "73Ge", "quadrupole_coupling_size_MHz": 32.4, "highest_NQR_line_MHz": 5.4}, "Ge2": {"Vzz_1e21_V_per_m2": 8.31, "asymmetry": 0.0, "isotope": "73Ge", "quadrupole_coupling_size_MHz": 39.4, "highest_NQR_line_MHz": 6.56}}}, "ground_state": {"method": "r²SCAN", "program": "our DFT code", "energy_above_hull_meV_per_atom": 101, "magnetic_order": "none"}, "notes_on_the_results": {"notes": ["By Löwdin's projections, Co's d orbitals hold 8.03 electrons, and dxy + dx²−y² − (dxz + dyz)/2 − dz² is +0.05, with z along the axis of Vzz. These counts move charge from anions to cations, so they compare only between sites with like neighbours, and to about 0.03 electron. A positive imbalance makes Vzz more positive, but uneven p orbitals, which aren't counted, often outweigh it.", "At Pd, Ge1 and Ge2, a coarser mesh of k-points may change the gradient by up to a quarter, or by 0.04 × 10²¹ V/m² where it is small."]}, "run_times": {"this_property": ["Our DFT code, r²SCAN single point with electric field gradients (6 atoms, 4,624 k-points): 13 s on 16 vCPUs (AMD EPYC).", "Our DFT code, r²SCAN single point with electric field gradients (6 atoms, 2,048 k-points): 21 s on 4 vCPUs (AMD EPYC).", "Our DFT code, r²SCAN single point (6 atoms, 1,323 k-points): 24 s on 4 vCPUs (AMD EPYC).", "Together these used 6.5 vCPU-minutes."]}}